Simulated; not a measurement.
{"formula": "Sn7Te10", "space_group": "R-3m", "property": "Mössbauer parameters", "of": {"nucleus": "119Sn"}, "method": {"name": "r²SCAN+rVV10", "program": "dft", "known_error": "In our tests its isomer shifts missed 27 measured ones by 0.12 mm/s on average, and its splittings were typically a quarter off, and too large for tin(II)."}, "notes": ["The parameters are for atoms at rest. Velocities are for the γ ray of 23.87 keV. The splitting has the sign of eQVzz, for the excited level's tabulated quadrupole moment Q of −132 mb (Stone, IAEA, INDC(NDS)-0833, 2021). A site's number counts its element's sites in the structure's order.", "The isomer shift is against CaSnO₃ or SnO₂, from the density at the nucleus by a straight line that is fitted to the measured shifts of 27 sites. How well it ranks similar crystals hasn't been tested.", "Spin–orbit coupling is left out, which can move the gradients at and beside Sn and Te. In our tests it moved some heavy elements' by next to nothing, and Bi's in Bi₂Se₃ by over half."], "caution": "Some of these results are doubtful; see the notes after them.", "structure": {"cell": {"a": 4.272, "c": 102.278}, "sites": [["Sn", "3a", 0, 0, 0], ["Sn", "6c", 0, 0, 0.2346], ["Sn", "6c", 0, 0, 0.2955], ["Sn", "6c", 0, 0, 0.4699], ["Te", "6c", 0, 0, 0.0538], ["Te", "6c", 0, 0, 0.1177], ["Te", "6c", 0, 0, 0.1807], ["Te", "6c", 0, 0, 0.3512], ["Te", "6c", 0, 0, 0.416]], "relaxed_in": "r²SCAN+rVV10", "starting_structure": "a guess, made by putting other elements into another crystal's structure, and relaxing or resizing it with learned potentials"}, "values": {"sites": {"Sn1": {"isomer_shift_mm_per_s": 2.95, "quadrupole_splitting_mm_per_s": 0.03, "Vzz_1e21_V_per_m2": -0.39, "asymmetry": 0, "Vzz_axis": "along c"}, "Sn2": {"isomer_shift_mm_per_s": 2.59, "quadrupole_splitting_mm_per_s": -0.02}, "Sn3": {"isomer_shift_mm_per_s": 2.78, "quadrupole_splitting_mm_per_s": 0.01, "Vzz_1e21_V_per_m2": -0.123, "asymmetry": 0, "Vzz_axis": "along c"}, "Sn4": {"isomer_shift_mm_per_s": 2.58, "quadrupole_splitting_mm_per_s": -0.06, "Vzz_1e21_V_per_m2": 0.69, "asymmetry": 0, "Vzz_axis": "along c"}}, "mean_isomer_shift_mm_per_s": 2.69}, "ground_state": {"method": "r²SCAN+rVV10", "program": "dft", "energy_above_hull_meV_per_atom": 2, "magnetic_order": "none"}, "notes_on_the_results": {"notes": ["At Sn2, a coarser mesh of k-points changes the quadrupole splitting by 0.01 mm/s.", "So its gradient, in 10²¹ V/m², isn't given as a value: Vzz = +0.23 along c and η = 0.", "By Löwdin's projections, Sn1's valence shell holds 1.74 s and 2.14 p electrons, of which the p orbital along the axis of Vzz holds 0.72 electrons, and the two across it 0.71 each on average; Sn2's valence shell holds 1.64 s and 2.20 p electrons, of which the p orbital along the axis of Vzz holds 0.74 electrons, and the two across it 0.73 each on average; Sn4's valence shell holds 1.64 s and 2.20 p electrons, of which the p orbital along the axis of Vzz holds 0.74 electrons, and the two across it 0.73 each on average. These counts move charge from anions to cations, so they compare only between sites with like neighbours, and to about 0.03 electron. In our tests an imbalance of under 0.2 electron followed the gradient poorly. In a few test crystals an s electron was worth about +3.6 mm/s of shift, and a p electron −0.4."]}, "run_times": {"this_property": ["r²SCAN+rVV10 single point with electric field gradients, 2 runs (17 atoms): 17 s (196 k-points) and 33 s (484 k-points) on 16 vCPUs (AMD EPYC).", "r²SCAN+rVV10 single point (17 atoms, 196 k-points): 24 s on 16 vCPUs (AMD EPYC).", "Together these used 20 vCPU-minutes."]}}